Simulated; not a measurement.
{"fragment": "H2O2", "formula": "H2O2", "covered_by": "hfac*, 3 in the cell, or 1.9 a nm²", "abbreviations": {"hfac": "hexafluoroacetylacetonate, C5HO2F6"}, "face": "Ir(111)", "about": "Part of a network of reactions for the thermal atomic layer deposition of Ir on itself. The slab was cut from the crystal at rev-vdW-DF2's lattice (a = 3.859 Å), and is 11.1 Å thick, with its lowest 67% of atoms held. In rev-vdW-DF2's tests of this slab with Cl, CO and an adatom, a finer k-mesh than the energies' moved an energy of adsorption by up to 0.02 eV (1.0%), a wider cell (where the site was the same) by 0.05 eV (2.3%), and more held layers by 0.06 eV (2.9%), where the percentages are of those energies' mean size.", "method": "Plane-wave PAW DFT in our DFT code. rev-vdW-DF2 made the structures and vibrations, from starts that learned potentials proposed, and r²SCAN+rVV10, optB88-vdW and RPBE are single points on those structures. optB88-vdW is close kin to rev-vdW-DF2, so their agreement shows little. RPBE has no dispersion, so it binds large fragments too weakly, to the slab and to each other. A star marks what is adsorbed. Energies are electronic, with no zero-point energy unless they say so. PET-MAD ran with D3 dispersion. The slab is Ir150, with its lowest 100 atoms held, in a cell of 1.61 nm² by 30 Å, with a dipole correction. Its k-mesh is 2×2 shifted for structures and 3×3 shifted for energies, which are extrapolated from a Gaussian smearing of 0.2 eV. Each energy had a search for lower electronic states. rev-vdW-DF2's also tested for a magnet, and the other methods have spin only where it found one. In a bond or a structure the slab's atoms are marked (s) and the layer's (l), and z is from the slab's highest atom under the layer alone. Atoms count as bonded within 1.22 times the sum of their covalent radii plus 0.1 Å, and hollows of different stacking aren't told apart. Wavenumbers are with the slab held still, so by the reduced mass the stretch of a bond to one of its atoms is too low, by up to about half where that atom is much the lighter. The layer is held still too, so the stretch of a heavy atom's bond to one of its light atoms can be several times too low. The layer's copies are spectators, and whatever the equation names is added to them. Every structure has that same count, which stay whole on the slab but are arranged anew, and its energy is taken against the layer alone, as its own search arranged it, which needn't be the lowest way. What is added can squeeze the spectators into the rest of a small cell, which can cost more than on a wide face at this coverage. Only a metal atom that is added, bare or in a complex, may bond to spectators, and not if one of its ligands is their like. Any other bond to one counts as another species, and so as another step. Whether such a layer would form, or last at a process's temperature, isn't tested here.", "the_layer_alone_in_rev-vdW-DF2": {"copies_by_their_bonds": {"C to 1 Ir (×2); O to 1 Ir (×2)": 3}}, "known_errors": ["Against 9 binding energies of H, O and small molecules on Ru, Rh and Ir, derived from measurements, the mean absolute error was 0.33 eV (29% of the mean size) in rev-vdW-DF2, 0.49 (43%) in r²SCAN+rVV10, 0.33 (29%) in optB88-vdW and 0.29 (25%) in RPBE. In rev-vdW-DF2, all of them were too strong. RPBE's error is mostly that of NH₃ and two alkanes, which it binds too weakly or not at all. In rev-vdW-DF2, 7 differences between them of over 0.2 eV (0.61 on average) were 25% off, and 100% had the right sign. So rev-vdW-DF2 missed our pass mark (0.2 eV and 25%, with differences under 50% off and 85% right in sign). Trends between faces are barely tested. No measured case had a halogen, a precursor or a large ligand, or was on Mo or a compound.", "That check is of clean faces. Among spectators only two values were checked, water's binding among O on Ru and CO's barrier to burning among O on Rh (with 0.44 of a layer, against the measured 0.5), and the mean absolute error was 0.18 eV (20% of the mean size) in rev-vdW-DF2, 0.33 (37%) in r²SCAN+rVV10, 0.18 (21%) in optB88-vdW and 0.27 (30%) in RPBE. These are too few for a pass.", "A lower arrangement may exist. A fragment that is no step's reactant has seldom had such a start.", "Of 161 random states and tops on covered faces, a search twice as long from another seed found one lower by over 0.1 eV for 29 (18%), by 1.12 eV at most, and only a higher one for 25. It found one for 1 of the 2 that had none.", "In 14 random cases with no spin in the narrower cells, VASP's r²SCAN+rVV10 gave the saddles' heights over their two ends within 0.008 eV of this program's on average (1.0% of their mean size), and 0.04 eV at worst."], "search": "The learned potential PET-MAD relaxed 69 starts, and then 32 changes to the lowest. Some were set aside, as it broke up (7 starts). Another learned potential relaxed the lowest again. DFT relaxed 4 of the proposed structures. The given state is from one that was taken from the path of a step.", "reaction": "H2O2(g) → H2O2*", "its_energy_eV": {"covered": {"rev-vdW-DF2": -0.88, "r²SCAN+rVV10": -1.21, "optB88-vdW": -0.93, "RPBE": 0.27, "range": "1.48 eV, 180% of their mean size (0.33 eV without RPBE)", "signs": "differ, but only by RPBE's"}, "clean": {"rev-vdW-DF2": -0.66, "r²SCAN+rVV10": -0.84, "optB88-vdW": -0.66, "RPBE": -0.08}}, "rise_from_the_clean_face_eV": {"rev-vdW-DF2": -0.22, "r²SCAN+rVV10": -0.37, "optB88-vdW": -0.26, "RPBE": 0.35, "range": "0.72 eV, 240% of their mean size (0.15 eV without RPBE)", "signs": "differ, but only by RPBE's"}, "in_rev-vdW-DF2": {"bonded": "O to 1 Ir", "bonded_on_the_clean_face": "O to 1 Ir", "bonds_to_the_slab_Å": {"O1–Ir(s)": [2.17]}, "own_bonds_Å": {"O1–H2": 1.01, "O1–O3": 1.48, "O3–H4": 1.0}, "bader_charge_e": 0.14, "bader_charges_e": {"O1": -0.58, "H2": 0.63, "O3": -0.51, "H4": 0.6}, "work_function_eV": {"the_layer_alone": 6.14, "with_it": 6.05}, "wavenumbers_cm-1": "65 164 211 251 348 710 747 850 1226 1474 3071 3142", "to_the_nearest_spectators_Å": ["H4–O(l) 1.81", "H2–O(l) 1.87", "O3–F(l) 2.80"], "structure_Å": "O1 0.00 0.00 2.08; H2 -0.83 0.53 2.28; O3 -0.38 -1.35 2.56; H4 0.53 -1.77 2.53; Ir(s) 0.24 0.06 -0.07; O(l) 2.07 -2.43 1.87; O(l) -1.67 2.17 1.97; F(l) -0.84 -4.07 2.97"}, "notes": ["Some of the clean face's values are from a cell of another width."], "doubts": ["Some of these results are doubtful; see the notes after them."], "notes_on_the_results": {"doubts": ["In rev-vdW-DF2 3 of 4 starts of H2O2* didn't stay as they were. The lowest of those became 2 OH*, 2.04 eV below the given state, which may be short-lived."]}, "run_times": ["a search for a fragment's layers with the learned potential PET-MAD (234 atoms): 5,997 s on 16 vCPUs (AMD EPYC).", "anneals by molecular dynamics, and relaxations with a learned potential, and not DFT (192 atoms): 169 s on one shared H100.", "relaxations with a learned potential, and not DFT, 2 runs (192 to 196 atoms): 2 to 3 s each on one shared H100.", "rev-vdW-DF2 relaxation of a slab in our DFT code, 8 runs (192 to 196 atoms): 136 to 1,467 s each on 16 vCPUs (AMD EPYC, Intel Xeon).", "a run of our DFT code that needed more memory, 3 runs (192 to 196 atoms): 324 to 481 s each on 16 vCPUs (AMD EPYC).", "a run of our DFT code that needed more memory (192 atoms): 1,212 s on 32 vCPUs (AMD EPYC).", "rev-vdW-DF2 single point on a slab in our DFT code, with a search for lower electronic states (192 atoms): 1,584 s on 60 vCPUs (Intel Xeon).", "a search for a fragment's poses with the learned potential PET-MAD (154 atoms): 381 s on 16 vCPUs (AMD EPYC).", "a search for a fragment's poses among spectators with the learned potential PET-MAD (196 atoms): 1,470 s on 16 vCPUs (AMD EPYC).", "rev-vdW-DF2 single point on a slab in our DFT code, with a search for lower electronic states, 2 runs (192 to 196 atoms): 807 to 1,171 s each on 32 vCPUs (AMD EPYC).", "r²SCAN+rVV10 single point on a slab in our DFT code, with a search for lower electronic states, 2 runs (192 to 196 atoms): 1,039 to 1,312 s each on 16 vCPUs (AMD EPYC, Intel Xeon).", "optB88-vdW single point on a slab in our DFT code, with a search for lower electronic states, 2 runs (192 to 196 atoms): 357 to 374 s each on 16 vCPUs (AMD EPYC).", "RPBE single point on a slab in our DFT code, with a search for lower electronic states, 2 runs (192 to 196 atoms): 203 to 304 s each on 16 vCPUs (AMD EPYC).", "rev-vdW-DF2 single point on a slab in our DFT code, with a search for lower electronic states (192 atoms): 203 s on 16 vCPUs (AMD EPYC).", "rev-vdW-DF2 force constants of an adsorbate by finite differences in our DFT code (196 atoms): 3,090 s on 16 vCPUs (Intel Xeon)."]}